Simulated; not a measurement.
{"formula": "Te2Se", "space_group": "R3m", "property": "Seebeck coefficient against doping and temperature", "of": {"carriers": "holes"}, "method": {"name": "Boltzmann equation at a constant relaxation time, on HSE06's bands with spin–orbit coupling, as our own script fitted them to its levels and r²SCAN's", "program": "The DFT code and BoltzTraP2 26.3.1", "known_error": "In our tests on 16 doped crystals with gaps under 1 eV in r²SCAN, it missed 66 measured coefficients by 20 μV/K in the median, and nine in ten by under 70."}, "notes": ["BoltzTraP2 interpolated the bands from 519 k-points that symmetry leaves distinct, and misses further points near the edges by about 2 meV.", "The undoped values hang on the gap, and the coefficient above all on the assumption that electrons and holes have the same relaxation time. At 300 K they hold only for a perfect crystal, since a real one's defects can outnumber so few carriers.", "Each mass is that of one parabolic band with as many holes and the same conductivity or Seebeck coefficient. Those are of the holes alone, and count the undoped crystal's own among them.", "The values without an axis are for grains of all orientations side by side.", "While one sign of carrier conducts, the coefficient depends on how the relaxation time changes with energy, and not on its length. The second set of values has scattering in proportion to the density of states, which in doped crystals missed measurements by more, nearly always falling short, and sometimes had the wrong sign.", "Doping only moves the Fermi level in the static crystal's bands, which is crude at 10²¹ per cm³. Phonon drag and polarons are left out, and whether the crystal can be so doped or so heated isn't calculated.", "The remaining notes are on the crystal's structure and ground state.", "Without spin–orbit coupling, a narrow gap in r²SCAN+rVV10 of a compound of Sb, Te, Hg or Tl can be too wide as well as too narrow.", "With spin–orbit coupling a gap in r²SCAN+rVV10 is usually too narrow, so it needn't be nearer the real one than the gap without."], "caution": "Some of these results are doubtful; see the notes after them.", "values": {"net_doping_per_cm3": [1e+18, 1e+19, 1e+20, 1e+21], "seebeck_coefficient_microvolt_per_K": {"300 K": [574, 380, 215, 97], "600 K": [273, 505, 324, 149], "900 K": [-5, 236, 362, 180]}, "seebeck_coefficient_with_scattering_by_density_of_states_microvolt_per_K": {"300 K": [454, 260, 95, 55], "600 K": [-346, 154, 214, 107], "900 K": [-215, -229, 146, 145]}, "seebeck_coefficient_by_axis_microvolt_per_K": {"a": {"300 K": [573, 379, 215, 98], "600 K": [223, 503, 325, 149], "900 K": [-46, 196, 361, 179]}, "c": {"300 K": [576, 382, 216, 95], "600 K": [424, 510, 324, 149], "900 K": [156, 357, 367, 181]}}, "conductivity_over_relaxation_time_1e18_per_ohm_m_s": {"300 K": [0.07, 0.69, 6.6, 57], "600 K": [0.13, 0.6, 5.8, 54], "900 K": [0.97, 1.0, 5.4, 50]}, "conductivity_over_relaxation_time_by_axis_1e18_per_ohm_m_s": {"a": {"300 K": [0.074, 0.74, 7.0, 61], "600 K": [0.14, 0.64, 6.2, 57], "900 K": [1.2, 1.2, 5.7, 53]}, "c": {"300 K": [0.062, 0.61, 5.9, 50], "600 K": [0.093, 0.53, 5.2, 47], "900 K": [0.6, 0.77, 4.7, 44]}}, "undoped_seebeck_coefficient_microvolt_per_K": {"300 K": -142, "600 K": -45, "900 K": -34}, "undoped_seebeck_coefficient_with_scattering_by_density_of_states_microvolt_per_K": {"300 K": -675, "600 K": -328, "900 K": -211}, "undoped_seebeck_coefficient_by_axis_microvolt_per_K": {"a": {"300 K": -202, "600 K": -92, "900 K": -73}, "c": {"300 K": 72, "600 K": 138, "900 K": 125}}, "undoped_conductivity_over_relaxation_time_1e18_per_ohm_m_s": {"300 K": 0.00071, "600 K": 0.13, "900 K": 0.99}, "undoped_conductivity_over_relaxation_time_by_axis_1e18_per_ohm_m_s": {"a": {"300 K": 0.00083, "600 K": 0.15, "900 K": 1.2}, "c": {"300 K": 0.00047, "600 K": 0.077, "900 K": 0.59}}, "undoped_carriers_of_each_sign_per_cm3": {"300 K": 3400000000000000.0, "600 K": 7e+17, "900 K": 6.4e+18}, "fermi_level_below_the_valence_band_top_eV": {"300 K": [-0.09, -0.03, 0.04, 0.15], "600 K": [-0.26, -0.15, -0.03, 0.12], "900 K": [-0.33, -0.28, -0.12, 0.09]}, "conductivity_mass_in_electron_masses": {"300 K": [0.4, 0.41, 0.43, 0.49], "600 K": [0.47, 0.48, 0.48, 0.53], "900 K": [0.53, 0.53, 0.53, 0.56]}, "seebeck_mass_in_electron_masses": {"300 K": [1.9, 1.9, 2.4, 3.5], "600 K": [2.8, 2.8, 2.9, 3.0], "900 K": [2.8, 2.8, 2.8, 2.7]}, "highest_power_factor_over_relaxation_time_1e10_W_per_m_K2_s": {"300 K": 55, "600 K": 120, "900 K": 160}, "doping_at_that_power_factor_per_cm3": {"300 K": 8e+20, "600 K": 9e+20, "900 K": 1e+21}, "seebeck_coefficient_at_that_power_factor_microvolt_per_K": {"300 K": 111, "600 K": 158, "900 K": 180}, "gap_of_these_bands_eV": 0.41}, "structure": {"cell": {"a": 4.064, "c": 19.471}, "sites": [["Te", "3a", 0, 0, 0], ["Te", "3a", 0, 0, 0.237], ["Se", "3a", 0, 0, 0.4878]], "relaxed_in": "r²SCAN+rVV10", "starting_structure": "a calculated one from the Open Quantum Materials Database"}, "ground_state": {"method": "r²SCAN+rVV10", "program": "dft", "energy_above_hull_meV_per_atom": 61, "magnetic_order": "none"}, "notes_on_the_results": {"notes": ["The bands are r²SCAN's, corrected by a fit to HSE06's own levels at 55 k-points. Near the edges the fit misses a point that is left out of it by about 4 meV, on average.", "The bands have a gap of 0.41 eV, against a gap of 0.33 eV in r²SCAN with spin–orbit coupling.", "Within 0.3 eV of their top, the valence bands have maxima at a point near k = (0.19, 0.19, 0) (6 valleys, in one spin–orbit branch), at a point near k = (0.18, 0.18, 0) (6 valleys, in one spin–orbit branch, 0.07 eV lower) and at a point near k = (0.06, 0.01, 1.49) (one valley, in one spin–orbit branch, 0.07 eV lower). Here k is in the reciprocal axes of the conventional cell. Valleys with a barrier of under 15 meV between them count as one. Where the coupling parts the spins, a valley that is named for a point may lie beside it.", "The undoped crystal's own electrons and holes change the coefficient by 10 μV/K or more up to 10¹⁹ per cm³ at 600 K and up to 10¹⁹ at 900 K, and the second set's often at heavier doping and lower temperature too. Those values, of which some even have their sign reversed, hang on the gap, and on giving electrons and holes the same relaxation time.", "The highest power factor is sought among the dopings of 10¹⁷ to 10²¹ per cm³ that give the coefficient the carriers' own sign, and leave the Fermi level within 0.5 eV of the gap. At 900 K it is still rising at one of those limits.", "The remaining notes are on the crystal's structure and ground state.", "The crystal lies 61 meV per atom above another structure of this formula, one from our own calculations in space group C2, whose strongest bonds, judged by their lengths, form chains."]}, "run_times": {"this_property": ["r²SCAN single point, 2 runs (3 atoms): 3 s (108 k-points) and 8 s (500 k-points) on 4 vCPUs (AMD EPYC).", "r²SCAN single point with band energies, 3 runs (3 atoms, 256 k-points): from 7 s (bands at 152 k-points) to 9 s (bands at 69 k-points) on 4 vCPUs (AMD EPYC), summing to 23 s.", "r²SCAN+SOC single point with band energies, 5 runs (3 atoms, 196 k-points): from 14 s (bands at 21 k-points) to 21 s (bands at 58 k-points) on 4 vCPUs (AMD EPYC), summing to 80 s.", "r²SCAN+SOC single point with band energies, 3 runs (3 atoms, 196 k-points): from 11 s (bands at 132 k-points) to 18 s (bands at 241 k-points) on 16 vCPUs (AMD EPYC), summing to 43 s.", "Gaussian-process model of a hybrid's correction to the bands, 3 runs: 1 to 2 s each on 4 vCPUs (AMD EPYC), summing to 5 s.", "HSE06+SOC single point with band energies, 2 runs (3 atoms, 108 k-points, light settings): 91 s (bands at 17 k-points) and 98 s (bands at 22 k-points) on 16 vCPUs (AMD EPYC).", "BoltzTraP2, band interpolation and Boltzmann transport (3 atoms, 10 bands, 519 irreducible k-points): 34 s on 4 vCPUs (AMD EPYC).", "BoltzTraP2, band interpolation and search for valleys (3 atoms, 10 bands, 519 irreducible k-points): 26 s on 4 vCPUs (AMD EPYC).", "Together these used 74 vCPU-minutes."]}}